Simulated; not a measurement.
{"formula": "Gd2O3", "space_group": "P-3m1", "property": "lattice thermal conductivity", "of": {"temperature_K": 300}, "method": {"name": "the phonons' Boltzmann equation with three-phonon, four-phonon and isotope scattering but none by spins, and wave-like tunnelling between branches, on forces from r²SCAN", "program": "The DFT code, phono3py 4.13 and FourPhonon 1.3, with our own scripts for the force constants", "known_error": "In our test of r²SCAN near 300 K on 44 crystals that are bonded in three dimensions, it lay typically 13% above single crystals' measured values and 50% above polycrystals', and one in ten was off by a factor of 2. None of those was a metal or a magnet, or held hydrogen."}, "notes": ["The conductivity is a mean over directions, for the perfect lattice as it is at 0 K, whether or not that survives to this temperature.", "The force constants were fitted to the forces in 68 randomly displaced supercells, with Born charges found by perturbation theory with PBEsol, on the crystal as relaxed in that.", "The strongest bonds set the cubic forces' share, which says little of a loosely held atom.", "The carriers' medians are weighted by the heat that each mode carries, and that of the free path needn't be the product of the other two. These medians follow whichever modes still carry the heat, so more scattering can raise them.", "Branches are counted from the lowest at each wavevector.", "The phonons' mesh has 3,179 wavevectors, and a listed mode's share of the heat is that of all its equivalent wavevectors together. The modes nearest Γ also stand for the longer waves that the mesh misses, so their shares, and those of the lowest frequencies, depend on the mesh.", "Tunnelling between branches is in the conductivity, and is left out of the shares of the heat and of the medians. Tunnelling isn't calculated again for any figure in grains, with one isotope or without four-phonon scattering.", "The grains' walls are taken to scatter every phonon.", "The heat capacity and the diffusivity too are the vibrations' alone.", "Wavevectors q are in the reciprocal axes of the conventional cell.", "The remaining notes are on the crystal's structure and ground state.", "A real form can lie above another if it is made at high pressure or temperature. DFT can also misrank two forms, as r²SCAN puts rutile above anatase, and hcp Co above bcc.", "The gap in r²SCAN is typically 20 to 30% too narrow, by our tests.", "r²SCAN can choose the wrong magnetic order, or give one to a crystal that really has none."], "caution": "The crystal's structure or ground state is in some doubt; see the notes after the results.", "values": {"conductivity_W_per_m_K": 5.0, "conductivity_by_axis_W_per_m_K": {"a": 5.1, "b": 5.1, "c": 4.8}, "isotopically_pure_conductivity_W_per_m_K": 5.0, "conductivity_in_100_nm_grains_W_per_m_K": 3.8, "lattice_thermal_diffusivity_mm2_per_s": 2.1, "isochoric_heat_capacity_MJ_per_m3_K": 2.43, "heat_carriers": {"median_free_path_nm": 12, "median_speed_km_per_s": 3.0, "median_lifetime_ps": 4.6, "percent_of_heat_capacity_that_carries_half_the_heat": 2.0}, "frequency_below_which_heat_is_carried_cm-1": {"50%": 70, "90%": 307}, "percent_of_heat_by_frequency_cm-1": {"0 to 50": 35, "50 to 100": 29, "100 to 150": 14, "150 to 200": 5, "200 to 250": 3, "250 to 300": 3, "300 to 350": 2, "350 to 400": 4, "over 400": 4}, "percent_of_heat_by_branch": {"1": 19, "2": 27, "3": 22, "4": 5, "5": 7, "6": 5, "7 to 15": 15}, "modes_that_carry_the_most_heat": [{"branch": 3, "at": "q = (1/17, 0, 0)", "equivalent_wavevectors": 6, "frequency_cm-1": 33, "speed_km_per_s": 5.7, "lifetime_ps": 34, "percent_of_heat": 4.9}, {"branch": 2, "at": "q = (0, 1/17, 1/11)", "equivalent_wavevectors": 6, "frequency_cm-1": 28, "speed_km_per_s": 3.4, "lifetime_ps": 94, "percent_of_heat": 3.9}, {"branch": 1, "at": "q = (0, 1/17, 1/11)", "equivalent_wavevectors": 6, "frequency_cm-1": 22, "speed_km_per_s": 3.4, "lifetime_ps": 88, "percent_of_heat": 3.6}, {"branch": 1, "at": "q = (1/17, 0, 0)", "equivalent_wavevectors": 6, "frequency_cm-1": 15, "speed_km_per_s": 3.2, "lifetime_ps": 52, "percent_of_heat": 2.3}, {"branch": 3, "at": "q = (1/17, 0, 1/11)", "equivalent_wavevectors": 6, "frequency_cm-1": 46, "speed_km_per_s": 5.8, "lifetime_ps": 16, "percent_of_heat": 2.0}, {"branch": 2, "at": "q = (1/17, 1/17, 1/11)", "equivalent_wavevectors": 12, "frequency_cm-1": 34, "speed_km_per_s": 3.7, "lifetime_ps": 22, "percent_of_heat": 1.8}, {"branch": 3, "at": "q = (0, 0, 1/11)", "equivalent_wavevectors": 2, "frequency_cm-1": 23, "speed_km_per_s": 4.5, "lifetime_ps": 62, "percent_of_heat": 1.6}, {"branch": 3, "at": "q = (1/17, 1/17, 1/11)", "equivalent_wavevectors": 12, "frequency_cm-1": 62, "speed_km_per_s": 5.2, "lifetime_ps": 6.8, "percent_of_heat": 1.1}], "heat_capacity_weighted_anharmonic_linewidth_percent_of_frequency": 3.2, "cubic_forces_at_classical_thermal_displacements_percent_of_harmonic": 15, "four_phonon_percent_of_heat_carrying_phonons_scattering": 13, "tunnelling_percent_of_conductivity": 5}, "measured": ["Measured on Gd2O3 (Ia-3): thermal conductivity 0.1 W/(cm K)."], "structure": {"cell": {"a": 3.726, "c": 5.902}, "sites": [["Gd", "2d", "1/3", "2/3", 0.2481], ["O", "1a", 0, 0, 0], ["O", "2d", "1/3", "2/3", 0.6457]], "relaxed_in": "r²SCAN", "starting_structure": "a calculated one from the Materials Project"}, "ground_state": {"method": "r²SCAN", "program": "dft", "energy_above_hull_meV_per_atom": 30, "magnetic_order": "antiferromagnetic"}, "notes_on_the_results": {"notes": ["The forces are those of the antiferromagnetic state that was calculated, at 0 K. Its spins then have less symmetry than the crystal, so the fit averages the force constants over their domains, and misses the harmonic forces by 1.0%. Heat that the spins carry is left out, and so is their scattering of phonons. That scattering would lower the lattice's part, above all where the spins are disordered. In our test at 300 K, MnF₂, MnO and MnTe, and NiO and Fe₂O₃ with a U, came out at 0.7 to 1.4 times their measured conductivities, but Cr₂O₃ at 3.4 times.", "The conductivity would be 15% higher without four-phonon scattering, and 1% lower in the relaxation-time approximation.", "Our own correction for the longest sound waves, which phono3py's mesh samples poorly, gives 9% of the conductivity.", "A separate calculation of its harmonic spectrum, by frozen waves, found no imaginary mode at its own wavevectors.", "The remaining notes are on the crystal's structure and ground state.", "The crystal lies 30 meV per atom above another structure of this formula, a measured one (COD 4004084) in space group Ia-3."]}, "run_times": {"this_property": ["Drawing of randomly displaced supercells: 1 s on 4 vCPUs (AMD EPYC).", "r²SCAN single point, 26 runs (spin-polarised): from 13 s (30 atoms, 2×2×2 k-mesh) to 4.2 min (50 atoms, 9 k-points) on 4 vCPUs, summing to 25 min.", "r²SCAN single point, 46 runs (spin-polarised): from 10 s (50 atoms, 4 k-points) to 45 s (50 atoms, 2×2×2 k-mesh) on 16 vCPUs, summing to 13 min.", "PBEsol single point, 2 runs (10 atoms, spin-polarised): 5 s (60 k-points) and 13 s (288 k-points) on 4 vCPUs (Intel Xeon 6975P-C).", "PBEsol relaxation (10 atoms, 60 k-points, spin-polarised, 6 steps): 10 s on 4 vCPUs (Intel Xeon 6975P-C).", "PBEsol single point with band energies, 2 runs (10 atoms, 288 k-points, spin-polarised): 11 s (bands at 13 k-points) and 17 s (bands at 112 k-points) on 4 vCPUs.", "PBEsol DFPT permittivity and Born charges with their ground state (10 atoms, 72 k-points, 288-point k-mesh for the field's response in a reduced basis, spin-polarised): 7.2 min on 4 vCPUs (Intel Xeon Platinum 8259CL).", "phono3py and FourPhonon, phonon Boltzmann transport with three-phonon scattering and randomly sampled four-phonon processes, after a fit of force constants to given forces (5 atoms, 3,179 three-phonon q-points): 5.1 min on 16 vCPUs (AMD EPYC).", "Together these used 7.1 vCPU-hours."]}}